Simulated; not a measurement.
{"formula": "ZnInAlSe4", "space_group": "I-4", "property": "electronic permittivity and Born charges", "method": {"name": "HSE06 perturbation theory, with the ions held, on the structure from r²SCAN+rVV10", "program": "dft", "known_error": "In our tests of HSE06 on 19 crystals without moments, the electronic permittivity was typically 2% from the measured one, and at worst 35% too low."}, "notes": ["The indices and the reflectance, at normal incidence, hold well below the gap and above the vibrations, and the polarisability is by Clausius and Mossotti's relation. A single permittivity is a mean over directions, and the single index and the reflectance follow from the mean electronic permittivity. The principal indices are listed lowest first, and the birefringence is their spread.", "Tensors have x along a and y in the plane of a and b, and a Born tensor is that of the atom at its site's listed position, with a row for each direction of the field.", "The structure's stability wasn't tested in HSE06.", "The remaining notes are on the crystal's structure and ground state.", "The gap in r²SCAN+rVV10 is typically 20 to 30% too narrow, by our tests."], "caution": "Some of these results are doubtful; see the notes after them.", "structure": {"cell": {"a": 5.599, "c": 11.249}, "sites": [["Zn", "2a", 0, 0, 0], ["In", "2c", 0, 0.5, 0.25], ["Al", "2d", 0, 0.5, 0.75], ["Se", "8g", 0.2208, 0.2523, 0.6148]], "relaxed_in": "r²SCAN+rVV10", "starting_structure": "a calculated one from the Alexandria database"}, "values": {"electronic_permittivity": 6.08, "refractive_index": 2.47, "principal_refractive_indices": [2.446, 2.477, 2.477], "birefringence": 0.031, "reflectance_below_the_gap": 0.179, "electronic_polarisability_Å3_per_formula_unit": 26.5, "electronic_permittivity_tensor": [[6.14, 0, 0], [0, 6.14, 0], [0, 0, 5.98]], "born_charges_e": [{"site": "Zn", "mean": 2.05, "tensor": [[1.86, -0.12, 0], [0.12, 1.86, 0], [0, 0, 2.42]]}, {"site": "In", "mean": 2.82, "tensor": [[3.0, 0.33, 0], [-0.33, 3.0, 0], [0, 0, 2.46]]}, {"site": "Al", "mean": 2.49, "tensor": [[2.66, -0.45, 0], [0.45, 2.66, 0], [0, 0, 2.16]]}, {"site": "Se", "mean": -1.84, "tensor": [[-1.92, 0.61, 0.46], [0.49, -1.84, 0.27], [0.33, 0.31, -1.76]]}]}, "ground_state": {"method": "r²SCAN+rVV10", "program": "dft", "energy_above_hull_meV_per_atom": 1, "magnetic_order": "none"}, "notes_on_the_results": {"notes": ["Those differ slightly, which adds to the error of any difference between the runs, and can by itself fail a check.", "The field's first k-mesh was too coarse, so HSE06's response is from a finer one."]}, "run_times": {"this_property": ["HSE06 single point (7 atoms, 32 k-points): 14 s on 16 vCPUs (Intel Xeon).", "HSE06 DFPT permittivity and Born charges with their ground state (7 atoms, 32 k-points): 8.5 min on 16 vCPUs (Intel Xeon).", "r²SCAN DFPT permittivity and Born charges with their ground state (7 atoms, 32 k-points): 2.0 min on 4 vCPUs (Intel Xeon).", "r²SCAN DFPT permittivity and Born charges with their ground state (7 atoms, 75 k-points, further k-points of its own for the field's response): 23 s on 16 vCPUs (Intel Xeon).", "HSE06 DFPT permittivity and Born charges with their ground state (7 atoms, 5×5×5 k-mesh, further k-points of its own for the field's response): 3.2 min on 32 vCPUs (Intel Xeon).", "Together these used 4.3 vCPU-hours."]}}